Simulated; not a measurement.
{"formula": "Zn3Ga2Al2", "space_group": "P-1", "property": "relaxed structure and formation energy", "method": {"name": "r²SCAN", "program": "dft", "known_error": "On alloys and other crystals with few anions or none in our tests, it missed measured formation enthalpies by 0.05 eV per atom and volumes by 1.5% on average. Its competing phases and elements may have used any of our builds. Put on one zero, their energies agreed within 0.13 meV per atom in nine of ten, but about one magnetic run in fifty ended in another state."}, "notes": ["The hull is built from a list of measured and predicted phases of these elements, in the same method. Most of those were relaxed by a learned potential and then loosely by DFT, which in a few left the potential's cell as it was.", "The states at the Fermi level are averaged over about 0.1 eV.", "A label such as Zn1 counts that element's sites, in the structure's order.", "The crystal's structure is within 0.1 Å of space group C2/m.", "The formation energy is relative to hcp Zn, α-Ga and fcc Al.", "Our list of phases has no other structure of this formula, so none was compared."], "structure": {"cell": {"a": 4.488, "b": 5.123, "c": 6.143, "alpha": 106.24, "beta": 102.65, "gamma": 110.98}, "sites": [["Zn", "1a", 0, 0, 0], ["Zn", "2i", 0.2647, 0.2647, 0.5292], ["Ga", "2i", 0.1174, 0.6182, 0.2364], ["Al", "2i", 0.3745, 0.8741, 0.7491]], "relaxed_in": "r²SCAN", "before_relaxation": {"source": "a calculated one from the Alexandria database", "space_group": "P-1", "cell": {"a": 4.823, "b": 4.94, "c": 6.166, "alpha": 102.41, "beta": 107.93, "gamma": 109.71}, "sites": [["Zn", "1a", 0, 0, 0], ["Zn", "2i", 0.2668, 0.2644, 0.5286], ["Ga", "2i", 0.1121, 0.624, 0.2451], ["Al", "2i", 0.3762, 0.8713, 0.7533]]}}, "values": {"formation_energy_eV_per_atom": 0.094, "energy_above_hull_meV_per_atom": 94, "cohesive_energy_eV_per_atom": 2.37, "band_gap_eV": 0.0, "states_at_fermi_level_per_eV_per_atom": 0.32, "unenhanced_sommerfeld_coefficient_mJ_per_K2_per_mol_of_atoms": 0.75, "density_g_per_cm3": 5.47, "volume_Å3_per_atom": 16.9, "magnetic_order": "none", "dimensions_of_bonding": 3, "is_polar": false, "nearest_neighbours_Å": {"Zn–Ga": 2.59, "Zn–Al": 2.63}, "neighbours": {"Zn1": "4 Al (2 at 2.63 and 2 at 2.64 Å), 4 Ga (2 at 2.86 and 2 at 2.88 Å) and 2 Zn at 2.92 Å", "Zn2": "4 Ga (2 at 2.59, 1 at 3.02 and 1 at 3.04 Å), 4 Al (2 at 2.72, 1 at 2.83 and 1 at 2.84 Å) and 3 Zn (1 at 2.75, 1 at 2.76 and 1 at 2.92 Å)", "Ga": "6 Zn at 2.59 to 3.04 Å, 1 Ga at 2.61 Å and 3 Al (1 at 2.73, 1 at 2.74 and 1 at 2.83 Å)", "Al": "6 Zn at 2.63 to 2.84 Å, 3 Ga (1 at 2.73, 1 at 2.74 and 1 at 2.83 Å) and 1 Al at 2.77 Å"}, "lowest_mixture_of_other_formulas": [{"formula": "Zn", "share_of_atoms": 0.429}, {"formula": "Al", "share_of_atoms": 0.286}, {"formula": "Ga", "share_of_atoms": 0.286}], "energy_above_that_mixture_meV_per_atom": 94}, "notes_on_the_results": {"notes": ["DFT reaches this structure both by itself and after a learned potential has taken the relaxation's first steps. No distortion of lower symmetry was looked for, except any that an order of spins or orbitals brings, so the crystal may be unstable against one.", "No lower state came from starting with parallel spins."]}, "run_times": {"relaxation_and_ground_state": ["The learned potential PET-MAD, first guess at the structure, which DFT may not use (7 atoms): 10 s on 4 vCPUs (Intel Xeon).", "r²SCAN single point, 3 runs (7 atoms): from 10 s (336 k-points, light settings) to 28 s (100 k-points, spin-polarised) on 4 vCPUs, summing to 57 s.", "r²SCAN single point, 2 runs (7 atoms, 336 k-points, spin-polarised, light settings): 10 s each on 16 vCPUs (Intel Xeon).", "r²SCAN relaxation, 5 runs (7 atoms): from 12 s (336 k-points, 5 steps) to 40 s (792 k-points, 11 steps) on 16 vCPUs, summing to 1.7 min.", "r²SCAN single point with band energies (7 atoms, 378 k-points, bands at 934 k-points): 27 s on 16 vCPUs (Intel Xeon).", "Together these used 45 vCPU-minutes."]}}